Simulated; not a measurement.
{"formula": "PaOBr2", "space_group": "R3m", "property": "magnetic ordering temperature, exchange couplings and magnons", "method": {"name": "r²SCAN linear response, with a classical Monte Carlo", "program": "The DFT code and UppASD 6.0.2", "known_error": "Our tests had too few crystals with such spins to give its error, but a weak ferromagnet's temperature can be over ten times too high."}, "notes": ["These values belong to the calculated collinear order, which may well not be the real one, and another order would have others.", "The spins are turned slightly, with all the electrons free to relax, and the energy is mapped on E = −Σ J e·e over pairs of unit vectors, so a positive J favours parallel spins.", "The response is on a k-mesh of 432 points, with 52 empty bands and a smearing of 0.05 eV.", "The Curie–Weiss temperature is much rougher than an ordering temperature, and can have the wrong sign where couplings compete.", "The remaining notes are on the crystal's structure and ground state.", "Few compounds of Pa have been made, so a missing competing phase is likelier than usual.", "A partly filled 5f shell has several states in r²SCAN, and a calculation can end in one that is up to 0.1 eV per atom above the lowest, with another gap and another ranking of the magnetic orders.", "r²SCAN+rVV10 can give a metal moments that are too large, or that the real one lacks, and can choose the wrong order."], "caution": "Some of these results are doubtful; see the notes after them.", "structure": {"cell": {"a": 3.834, "c": 22.302}, "sites": [["Pa", "3a", 0, 0, 0], ["O", "3a", 0, 0, 0.3333], ["Br", "3a", 0, 0, 0.5703], ["Br", "3a", 0, 0, 0.763]], "relaxed_in": "r²SCAN+rVV10", "starting_structure": "a calculated one from the Alexandria database"}, "values": {"curie_temperature_K": null}, "ground_state": {"method": "r²SCAN+rVV10", "program": "dft", "energy_above_hull_meV_per_atom": 0, "magnetic_order": "ferromagnetic", "kind_of_order_is_decided_in_this_method": false}, "notes_on_the_results": {"notes": ["Because of the f moments of Pa, none of the figures below is given as a value.", "An oxide or a halide without a gap is often a false metal, whose couplings can be far from the real crystal's.", "In this calculation it is a metal. Its spins are Pa 1.00 μB, with what they induce around them. Spin–orbit coupling is left out, and the functional describes the f moments of Pa badly, so what follows may be far from the truth.", "The chief couplings in meV, each with the first atom's number of such neighbours: Pa–Pa +33.5 (6 at 3.83 Å), −5.0 (6 at 6.64 Å), −2.2 (6 at 7.67 Å), +0.02 (12 at 9.46 Å).", "All of one atom's couplings add up to: Pa +163 meV. The model fades them out between 7 and 14 Å, and each sum is of the faded ones, though the chief couplings are given whole.", "In the model this order is stable against every small turn, so no spiral, canting or other order lies lower.", "In a classical Monte Carlo (UppASD) it orders at 217 K, against 629 K in mean field. In one direction its order has next to no stiffness, since its layers or chains are hardly coupled or since couplings cancel, and a lone layer or chain of such spins never quite orders. So the Monte Carlo's figure is only an estimate: the temperature at which the order spreads across the finite sample that was simulated, or across one of its layers. Whether and where the real crystal orders would depend on its anisotropy and on quantum fluctuations, which are left out. The Curie–Weiss temperature is +629 K.", "Magnons, by UppASD's linear spin-wave theory without anisotropy: their band is 579 meV wide, and the stiffness D of ħω = Dq² is 188 meV Å², the geometric mean of three principal values that run from 15 to 660. That is an exchange stiffness A of 0.80 pJ/m. The higher magnons would be broadened by the electrons' spin flips. The model holds these small moments at a fixed size, so its magnons may be far off.", "The remaining notes are on the crystal's structure and ground state.", "The ground state's moments on protactinium are the spins alone, without the orbital moments that spin–orbit coupling brings. The real moments on protactinium, and their order, may be quite different, or they may vanish.", "The magnetic order is undecided, since the lowest states are too close to rank with confidence.", "r²SCAN puts the filled 5f levels of protactinium too high and the empty ones too low, which can close a gap, and then makes its magnetic order unreliable. Such salts are usually insulators, so the real crystal may well have a gap.", "Spin–orbit coupling takes the ground state's density of states at the Fermi level from 0.05 to 0.11 per eV per atom."]}, "run_times": {"this_property": ["r²SCAN single point (4 atoms, 196 k-points, spin-polarised, light settings): 22 s on 4 vCPUs (Intel Xeon).", "r²SCAN single point with exchange couplings (4 atoms, 432 k-points, spin-polarised): 2.5 min on 16 vCPUs (Intel Xeon).", "UppASD, classical Heisenberg Monte Carlo temperature scan with the model's ground state and spin waves (1 spin and 63 couplings per cell, supercells of some thousands of spins): 32 s on 16 vCPUs (Intel Xeon).", "Together these used 50 vCPU-minutes."]}}